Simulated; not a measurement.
{"fragment": "CH3NHCHCH2", "formula": "C3H7N", "face": "Co(0001)", "about": "Part of a network of reactions for the thermal atomic layer deposition of Co on itself. The slab was cut from the crystal at rev-vdW-DF2's lattice (a = 2.478, c = 4.003 Å), and is 6.0 Å thick, with its lowest 50% of atoms held. It's a magnet in rev-vdW-DF2, with up to 1.7 μB on an atom, and the learned potentials that proposed its structures take no spin. In rev-vdW-DF2's tests of this slab with Cl, CO and an adatom, a finer k-mesh than the energies' moved an energy of adsorption by up to 0.02 eV (1.2%), a wider cell (where the site was the same) by 0.01 eV (0.7%), and more held layers by 0.02 eV (0.9%), where the percentages are of those energies' mean size. r²SCAN+rVV10 makes the clean slab a stronger magnet than rev-vdW-DF2 does (1.80 μB an atom against 1.67), and can stand apart on it: counted from CH₄ and H₂, it puts a C atom 0.67 eV higher, against at most 0.13 on the pure metals without spin.", "method": "Plane-wave PAW DFT. rev-vdW-DF2 made the structures and vibrations, from starts that learned potentials proposed, and r²SCAN+rVV10, optB88-vdW and RPBE are single points on those structures. optB88-vdW is close kin to rev-vdW-DF2, so their agreement shows little, and RPBE has no dispersion, so it binds large fragments too weakly. A star marks what is adsorbed. Each fragment is alone in its cell on a clean face, where a film that grows is crowded and rough. Energies are electronic, with no zero-point energy unless they say so. The slab is Co64, with its lowest 32 atoms held, in a cell of 0.85 nm² by 22.5 Å, with a dipole correction. Its k-mesh is 2×2 shifted for structures and 3×3 shifted for energies, which are extrapolated from a Gaussian smearing of 0.2 eV. Each energy had a search for lower electronic states. rev-vdW-DF2's also tested for a magnet, and the other methods have spin only where it found one. Free molecules and solids were relaxed in rev-vdW-DF2 too, in cells and meshes of their own, and each method has one cutoff for them and the slab. Atoms count as bonded within 1.22 times the sum of their covalent radii plus 0.1 Å, and hollows of different stacking aren't told apart. Wavenumbers are with the slab held still, so by the reduced mass the stretch of a bond to one of its atoms is too low, by up to about half where that atom is much the lighter.", "search": "The learned potential PET-MAD relaxed 112 starts, which were made by docking it at random sites. It then tried 64 changes to the lowest. Another learned potential relaxed 144 more starts. DFT relaxed 5 of the proposed structures.", "known_errors": ["Against 9 binding energies of H, O and small molecules on Ru, Rh and Ir, derived from measurements, the mean absolute error was 0.33 eV (29% of the mean size) in rev-vdW-DF2, 0.49 (43%) in r²SCAN+rVV10, 0.33 (29%) in optB88-vdW and 0.29 (25%) in RPBE. In rev-vdW-DF2, all of them were too strong. RPBE's error is mostly that of NH₃ and two alkanes, which it binds too weakly or not at all. In rev-vdW-DF2, 7 differences between them of over 0.2 eV (0.61 on average) were 25% off, and 100% had the right sign. So rev-vdW-DF2 missed our pass mark (0.2 eV and 25%, with differences under 50% off and 85% right in sign). Trends between faces are barely tested. No measured case had a halogen, a precursor or a large ligand, or was on Mo or a compound.", "A random 75 early fragments were searched again, about three times as hard and from another seed. In rev-vdW-DF2 that found a state over 0.1 eV lower (3% of a mean formation energy) in 6 of them, by at most 0.8 eV. The larger ones among them had had about 50 to 65 starts on PET-MAD, where later ones have 112."], "first_starts_that_became_something_else_on_PET-MAD": {"CH3NHCCH2* + H*": 1}, "adsorption_energy_eV": {"reaction": "CH3NHCHCH2(g) → CH3NHCHCH2*", "rev-vdW-DF2": -1.51, "r²SCAN+rVV10": -1.63, "optB88-vdW": -1.41, "RPBE": -0.11, "range": "1.52 eV, 130% of their mean size (0.22 eV without RPBE)", "signs": "agree"}, "formation_energy_eV": {"reaction": "3 CH4(g) + NH3(g) → CH3NHCHCH2* + 4 H2(g)", "rev-vdW-DF2": 2.09, "r²SCAN+rVV10": 2.42, "optB88-vdW": 2.16, "RPBE": 3.92, "range": "1.83 eV, 69% of their mean size (0.33 eV without RPBE)", "signs": "agree"}, "desorption": {"about": "Whole, by detailed balance with an ideal gas, assuming that every collision sticks with no barrier, on 15 sites a nm². It may react sooner. The adsorbate's atoms vibrate harmonically on a rigid slab, with imaginary modes and those under 50 cm⁻¹ raised to that, which understates the entropy of what is loosely bound.", "°C": [200, 300, 400], "rev-vdW-DF2_zero_point_change_on_adsorbing_eV": 0.0, "free_energy_of_adsorption_at_10_Pa_eV": {"rev-vdW-DF2": [-0.14, 0.15, 0.44], "r²SCAN+rVV10": [-0.25, 0.04, 0.32], "optB88-vdW": [-0.03, 0.26, 0.54]}, "log10_rate_constant_per_s": {"rev-vdW-DF2": [2.6, 5.3, 7.3], "r²SCAN+rVV10": [1.3, 4.3, 6.4], "optB88-vdW": [3.7, 6.2, 8.0], "range": [2.4, 1.9, 1.6]}, "unbound_at_this_structure_or_too_weakly_bound_for_a_rate_in": ["RPBE"]}, "in_rev-vdW-DF2": {"bonded": "C to 3 Co; C to 1 Co; N to 1 Co", "bonds_to_the_slab_Å": {"C1–Co(s)": [2.1, 2.17, 2.3], "C4–Co(s)": [1.99], "N6–Co(s)": [2.08]}, "own_bonds_Å": {"C1–H2": 1.14, "C1–C4": 1.45, "C4–N6": 1.46, "N6–C8": 1.48}, "bader_charge_e": -0.31, "bader_charges_e": {"C1": -0.31, "C4": 0.17, "N6": -0.99, "C8": 0.3}, "work_function_eV": {"clean": 5.21, "with_it": 3.82}, "d_band_centre_of_the_bonded_atoms_when_clean_eV": -1.39, "moment_of_the_cell_μB": {"clean": 106.89, "with_it": 105.58}, "largest_move_of_a_slab_atom_Å": 0.12, "wavenumbers_cm-1": "88 117 171 200 230 309 326 353 471 511 675 743 827 900 1020 1028 1050 1105 1121 1173 1292 1342 1387 1401 1430 1441 2499 2910 2914 2978 3023 3027 3307", "poses_and_their_eV_above_it_on_the_structures_mesh": [["C to 3 Co; C to 1 Co; N to 1 Co", 0.0], ["C to 3 Co; C to 1 Co; N to 1 Co", 0.02], ["C to 1 Co (×2); N to 1 Co", 0.03]], "structure_Å": "C1 0.00 0.00 1.69; H2 -1.10 0.27 1.86; H3 0.19 -0.97 2.19; C4 0.91 1.09 2.01; H5 1.76 0.93 2.68; N6 0.29 2.40 2.13; H7 -0.68 2.32 2.48; C8 1.03 3.36 2.97; H9 1.10 2.99 4.01; H10 2.05 3.48 2.56; H11 0.53 4.33 2.95; Co(s) 0.03 -1.57 0.02; Co(s) -1.27 0.54 0.01; Co(s) 1.26 0.59 0.12; Co(s) 0.03 2.77 0.10"}, "run_times": ["a search for a fragment's poses with the learned potential PET-MAD (75 atoms): 361 s on 16 vCPUs (Intel Xeon).", "relaxations with a learned potential, and not DFT (75 atoms): 18 s on one shared H100.", "rev-vdW-DF2 relaxation of a slab, 6 runs (64 to 75 atoms): 82 to 367 s each on 16 vCPUs (AMD EPYC, Intel Xeon).", "rev-vdW-DF2 single point on a slab, with a search for lower electronic states, 3 runs (64 to 75 atoms): 138 to 353 s each on 16 vCPUs (Intel Xeon).", "r²SCAN+rVV10 single point on a slab, with a search for lower electronic states, 2 runs (64 to 75 atoms): 241 to 473 s each on 16 vCPUs (AMD EPYC, Intel Xeon).", "optB88-vdW single point on a slab, with a search for lower electronic states, 2 runs (64 to 75 atoms): 188 to 277 s each on 16 vCPUs (AMD EPYC, Intel Xeon).", "RPBE single point on a slab, with a search for lower electronic states, 2 runs (64 to 75 atoms): 124 to 392 s each on 16 vCPUs (AMD EPYC, Intel Xeon).", "rev-vdW-DF2 force constants of an adsorbate by finite differences in the DFT code, 2 runs (75 atoms): 619 to 786 s each on 16 vCPUs (AMD EPYC)."]}